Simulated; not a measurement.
{"formula": "Ba4YCuW2O12", "space_group": "P4/mmm", "property": "orbital make-up of the electronic states", "method": {"name": "r²SCAN, with Löwdin's projections of the states", "program": "our DFT code", "known_error": "In our tests on 61 crystals, our DFT code and VASP agreed within 0.05 eV on a centre and 1 point on a share nine times in ten, but another choice of orbitals often changes a share by 10 to 60% of itself, and typically moves a centre by 0.1 eV, or by 0.3 for an early metal's d and 0.7 for a metal's p."}, "notes": ["Our DFT code projects the states on free atoms' orbitals, made orthogonal by Löwdin's method, and our own script averages over energy, so counts and shares are approximate.", "A shell's centre is the mean energy of the middle 80% of its filled states, over all its element's atoms, and its marks are the means around their 10% and 90% points. Its count includes its share of the bonds, so a formally empty shell has one too.", "What a shell has below the lowest energy that is counted, as in the 2s bands of N, O and F, is left out, so its count can be short.", "Energies are from the valence-band top, and states are counted down to −12 eV, or −17 for Ba 5p. A shell may have gaps between its marks, so its centre is a mean and needn't be a level. Weight in a distant band can pull a mark far out, and the centre too.", "The shares of the highest filled and the lowest empty state are means over any states that are degenerate with them. Those within 0.3 eV can differ, since a flatter band nearby can outweigh that state.", "The rest of the states lies in shells that aren't named, such as most elements' outer s, or in no orbital, as between the atoms. Most metals' empty p shells aren't projected on, so their neighbours' counts and shares take in part of that weight.", "The empty d shell of Ba is projected on for the shares, and not for the counts.", "The d shells of Ba and Y are wide enough to take in part of the neighbours' states, so their weight in the filled states can be too high.", "These states are calculated without spin–orbit coupling, which would split Ba 5p and W 5d.", "The remaining notes are on the crystal's structure and ground state.", "r²SCAN binds monovalent Cu in oxides too weakly against divalent Cu and the metal, by about 0.1 eV for each Cu atom in our test against measurement. So it makes Cu₂O unstable against CuO and Cu, though the real one is stable.", "r²SCAN puts Cu's and Ag's filled d levels too high, so such a compound's gap is typically 0.8 to 1.5 eV too narrow, and can close."], "values": {"filled_shells": {"Ba 5p": {"electrons_per_atom": 5.9, "centre_eV": -13.4, "lower_mark_eV": -13.7, "upper_mark_eV": -12.5}, "Y 4d": {"electrons_per_atom": 1.2, "centre_eV": -5.38, "lower_mark_eV": -7.4, "upper_mark_eV": -3.7}, "Cu 3d": {"electrons_per_atom": 9.8, "centre_eV": -0.78, "lower_mark_eV": -2.4, "upper_mark_eV": -0.2}, "W 5d": {"electrons_per_atom": 3.0, "centre_eV": -6.66, "lower_mark_eV": -7.4, "upper_mark_eV": -5.5}, "O 2p": {"electrons_per_atom": 5.0, "centre_eV": -4.71, "lower_mark_eV": -6.9, "upper_mark_eV": -3.2}}, "shares_within_0.3_eV_of_the_valence_band_top_percent": {"Cu 3d": 82, "O 2p": 14, "W 5d": 1, "the rest": 3}, "shares_within_0.3_eV_of_the_conduction_band_bottom_percent": {"W 5d": 60, "Y 4d": 19, "O 2p": 13, "Ba 5d": 6, "the rest": 2}, "shares_of_the_highest_filled_state_percent": {"Cu 3d": 79, "O 2p": 19, "the rest": 2}, "shares_of_the_lowest_empty_state_percent": {"W 5d": 61, "Y 4d": 22, "O 2p": 9, "Ba 5d": 6, "the rest": 2}}, "structure": {"cell": {"a": 5.876, "c": 8.365}, "sites": [["Ba", "4i", 0, 0.5, 0.2659], ["Y", "1a", 0, 0, 0], ["Cu", "1d", 0.5, 0.5, 0.5], ["W", "1b", 0, 0, 0.5], ["W", "1c", 0.5, 0.5, 0], ["O", "2g", 0, 0, 0.2661], ["O", "2h", 0.5, 0.5, 0.2272], ["O", "4j", 0.2666, 0.2666, 0], ["O", "4k", 0.2304, 0.2304, 0.5]], "relaxed_in": "r²SCAN", "starting_structure": "a calculated one from the Materials Project"}, "ground_state": {"method": "r²SCAN", "program": "our DFT code", "energy_above_hull_meV_per_atom": 39, "magnetic_order": "none"}, "notes_on_the_results": {"notes": ["The highest energy at which Ba 5p holds most of the states is −13.10 eV, and the next band begins 5.30 eV above that."]}, "run_times": {"this_property": ["Our DFT code, r²SCAN single point with density of states, 2 runs (20 atoms, 100 k-points, 700-point k-mesh for the density of states): 29 to 35 s each on 16 vCPUs (AMD EPYC).", "Of these, the runs added for the analysis of the shells (methods run: r²SCAN) used 9.3 vCPU-minutes.", "Of these, the runs added for the analysis of the band edges (methods run: r²SCAN) used 7.7 vCPU-minutes.", "A calculation may also rest on runs that weren't added for it."]}}